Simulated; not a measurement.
{"subject": "A step of wet etching: the Al–N bond of AlF₂(H₂O)–NHAl(OH)₂(H₂O), attacked in water by water, with 3 further water molecules", "context": "The cluster is a free molecule that stands for one site of AlN, with no lattice to hold it. A metal starts with at most four neighbours here, fewer than it has in many solids, and so may react far more easily than its film. Its levels include its uptake of water, which is taken to be fast, so they aren't like for like with a nonmetal's. It can take up only the case's own few waters, which it shares with any second metal, so it may still have too few. The etchant is met in rinses and every aqueous bath. Clusters and etchants are crossed systematically, so this needn't be a workable etch, and one step's rate isn't a film's etch rate.", "cluster_smiles": "[OH][Al]([OH])(<-[OH2])[NH:2][Al:1](<-[OH2])([F])[F]", "etchant_smiles": "[OH2:3]", "numbered_atoms": "1 is the centre, 2 leaves it, and 3 or an atom like it attacks. Protons on N, O, S and halogens are free to move, so the names are of the starting forms.", "total_charge": 0, "method": {"search": "A learned potential (OrbMol-v2), with a correction for the solvent that we fitted to DFT, searched at random for the complexes, intermediates and saddles, with protons passing directly or by way of the other molecules. It kept only paths on which the named etchant breaks the named bond, though a water may bind the centre too, and which leave the cluster's other bonds whole. So an attack by another of the molecules, on another bond or on a capping group may be faster. It also left out structures with a further bridge to a metal, which can be much lower. Most of that search ran on a quicker network that we taught to copy the potential, which then refined the lowest. A second search tried more of the waters on each metal, and other ways of sharing them and their protons, at the minima and saddles of the likelier paths, and a third did so again at those that then seemed to decide the barrier. DFT converged those that seemed clearly lower, and ωB97M-V chose among them. B3LYP-D4 binds each of a metal's ligands about 10 kJ/mol more weakly than ωB97M-V. That, and its liking for H₃O⁺, were then allowed for in choosing those forms, the paths and the side wells. All structures are closed shells, so no path by way of radicals, or of the solid's own electrons and holes, was searched.", "structures_and_vibrations": "B3LYP-D4 in PySCF, in a C-PCM continuum of water with SMD's radii (but at least 2 Å for metals), then converged the lowest candidates, followed each saddle downhill to both its ends by relaxations in short steps, and gave the vibrations, by differences of its forces. Its basis is def2-SVP on H to F, and def2-TZVP on heavier atoms without the main groups' f functions, with diffuse functions on N, chalcogens and halogens. Every structure, vibration and energy here is from DFT or beyond. ", "energies": "Final energies are single points by PySCF, in the def2-TZVPD basis with density fitting, in SMD's continuum of water at 25 °C, with SMD18's radii for Br and I and at least 2 Å for each metal. Elements past Kr have def2's scalar-relativistic core potentials, and there is no other relativity, no spin–orbit coupling and no counterpoise correction. The second continuum is C-PCM, with 1.2 times the van der Waals radii (1.32 Å for H, and at least 2.4 Å for metals) and no surface tensions. The values in a vacuum are on the same structures. There most ions with two or more negative charges don't bind their last electrons, which only the basis holds in. CCSD(T) is a composite estimate of its basis limit in a vacuum, with ωB97M-V's solvation energy added: Hartree–Fock in quadruple zeta, MP2's correlation extrapolated from triple and quadruple zeta (both by PySCF), and Psi4's DLPNO-CCSD(T) less its local MP2 in triple zeta, with its normal cut-offs, but for a tight one on pairs and looser ones on triples. The bases are jun-cc-pV(n+d)Z for H, B to F and Al to Cl, cc-pwCVnZ for the d block, and aug-cc-pwCVnZ less its highest diffuse shell for the heavier p block, with core potentials from Cu on. The d block's outer cores and the heavier p block's d shells are correlated, and other cores are frozen. On 14 small reactions of ours, the local approximation was 0.014 eV (0.6% of their mean size) from canonical CCSD(T) on average, and at most 0.04 eV (3%), and bound every complex a little too weakly.", "charges_and_bond_orders": "Charges, Wiberg's bond orders (both in intrinsic atomic orbitals) and frontier levels are ωB97M-V's in SMD. Atoms are numbered by their lines in that point's own structure, and angles are in degrees.", "free_energies": "A free energy adds to each method's energy the zero-point and thermal terms of a rigid rotor and harmonic oscillator, with Grimme's free-rotor entropy for soft modes, at 1 mol/L. Each state is the lowest arrangement that was found for it, with no symmetry number or entropy of conformers, so values are for one bond. Changes of conformer and of hydrogen bonds, the moves of protons away from an intermediate's centre or within the reactants' and products' complexes, and a metal's uptake of water are all taken to be fast.", "barriers_and_rates": "The barrier is the largest rise in free energy along the path, from the separate reactants, their complex, or any intermediate that is reached before that rise's top. B3LYP-D4, with estimated thermal terms, judges which minima off the path are so reached. But where such a minimum seemed deep enough to raise the barrier, and its way in lay within about 30 kJ/mol of that top, ωB97M-V at 25 °C settles it for all methods. Every method's barrier is along the path that is lowest by ωB97M-V, which needn't be its own lowest. Rates are Eyring's, with no tunnelling or recrossing. The continuum is that of pure water at 25 °C at every temperature, which is a rough stand-in for a hot or concentrated bath, and its own entropy is counted in the energy. Bringing molecules together costs a gas's entropy here, so a barrier from the separate reactants probably grows too fast with temperature, by roughly 15 kJ/mol in 100 K, and these rates give no reliable activation energy."}, "known_errors": "These calculations missed their check against measurements, in every method. On 31 measured rates of molecules in water, ωB97M-V's barriers are 13 kJ/mol (17%) off on average, which is over a hundredfold in rate. It orders 49 of 53 clearly different pairs of molecules' rates rightly, but its differences are about as far off as the measured ones are large. Against 19 etch rates of Si, Ge and their compounds, each taken as one site's barrier, it's 27 kJ/mol (30%) off, and orders only 16 of 21 clear pairs rightly, so it doesn't predict selectivities. Its 22 activation energies are 30 kJ/mol (51%) too low on average. No molecule tested an oxidation, fluoride's attack on Si, or any bond of Si or Ge but Si–O, and nothing tested HfO₂, ZrO₂, a low-k film or any III–V compound but AlN. For metals, ωB97M-V's barriers are 15 kJ/mol (29%) too low on average for eight exchanges on dissolved Al and Ga. Against nine etch rates of metals' oxides they are 44 (54%) too low, and order only 8 of 14 clear pairs rightly. In our own tests, three new searches in place of the one, with an earlier and less thorough way of following them up, moved 102 barriers by 4 kJ/mol (6%) on average, 13 of them by over 10, and by at most 26. Converging and vibrating the structures again in a triple-zeta basis on every atom moved 21 smaller cases' barriers by 1.2 kJ/mol (1.4%) on average, and by at most 4. The forces leave out the grid's response. Adding it, on a finer grid, moved 34 structures' free energies by 0.3 kJ/mol on average (0.4% of a typical barrier), and by at most 3.", "separate_reactants": {"about": "The zero of every level is the cluster alone at 1 mol/L, and the etchant together with its waters at 13.8 mol/L, which is pure water's 55.3 shared among such clusters, each in the continuum. The cluster's form has NH₂(Al)(Al) and OH(Al) in place of the named form's NH(Al)(Al) and OH₂(Al), since none was found that is clearly lower by ωB97M-V. Its metal has taken up no more water there, so the other levels include any that it then binds.", "cluster": {"centre": "Al6", "centre's_charge": 1.65, "centre's_neighbours": [{"atoms": "Al6–N5", "group": "NH₂(Al), which leaves", "length_ang": 1.907, "bond_order": 0.46, "charge": -1.07, "hydrogen_bonds_accepted": 0}, {"atoms": "Al6–O7", "group": "OH", "length_ang": 1.76, "bond_order": 0.56, "charge": -0.92, "hydrogen_bonds_accepted": 1, "angle_from_the_leaving_atom": 104}, {"atoms": "Al6–F8", "group": "F", "length_ang": 1.698, "bond_order": 0.57, "charge": -0.66, "hydrogen_bonds_accepted": 0, "angle_from_the_leaving_atom": 111}, {"atoms": "Al6–F9", "group": "F", "length_ang": 1.699, "bond_order": 0.56, "charge": -0.66, "hydrogen_bonds_accepted": 0, "angle_from_the_leaving_atom": 107}], "highest_filled_eV": -11.165, "lowest_empty_eV": 0.431}, "etchant_with_its_waters": {"molecules": "4 H₂O", "highest_filled_eV": -11.552}}, "mechanism": "hydrolysis, in which the metal's uptake of water isn't counted as a step of its own", "lowest_path_found": [{"point": "the reactants' complex", "molecules": "Al₂H₁₁NO₆F₂ + 2 H₂O", "free_energy_at_25_C_kJ_per_mol": {"ωB97M-V": -23.0, "PBE0-D3(BJ)": -13.7, "r²SCAN-D4": -28.5, "LC-ωPBE-D3(BJ)": -18.8, "ωB97M-V in C-PCM": -30.2}, "energy_without_thermal_terms_by_ωB97M-V_kJ_per_mol": -93.4, "centre": "Al6", "centre's_charge": 1.5, "centre's_neighbours": [{"atoms": "Al6–N5", "group": "NH₂(Al), which leaves", "length_ang": 2.009, "bond_order": 0.39, "charge": -1.05, "hydrogen_bonds_accepted": 0}, {"atoms": "Al6–O7", "group": "OH₂", "length_ang": 1.967, "bond_order": 0.35, "charge": -0.73, "hydrogen_bonds_accepted": 0, "angle_from_the_leaving_atom": 91}, {"atoms": "Al6–F8", "group": "F", "length_ang": 1.767, "bond_order": 0.48, "charge": -0.7, "hydrogen_bonds_accepted": 0, "angle_from_the_leaving_atom": 174}, {"atoms": "Al6–F9", "group": "F", "length_ang": 1.794, "bond_order": 0.45, "charge": -0.66, "hydrogen_bonds_accepted": 1, "angle_from_the_leaving_atom": 90}, {"atoms": "Al6–O11", "group": "OH₂", "length_ang": 1.978, "bond_order": 0.34, "charge": -0.72, "hydrogen_bonds_accepted": 0, "angle_from_the_leaving_atom": 86}, {"atoms": "Al6–O12", "group": "OH₂", "length_ang": 1.997, "bond_order": 0.32, "charge": -0.71, "hydrogen_bonds_accepted": 0, "angle_from_the_leaving_atom": 91}]}, {"point": "saddle 1", "what": "Between the two ends of its descents, Al6–N5 breaks.", "unstable_mode_per_cm": "89i", "that_mode_mostly_changes": ["N5–Al6"], "free_energy_at_25_C_kJ_per_mol": {"ωB97M-V": 39.0, "PBE0-D3(BJ)": 35.2, "r²SCAN-D4": 28.4, "LC-ωPBE-D3(BJ)": 43.3, "ωB97M-V in C-PCM": 24.5}, "energy_without_thermal_terms_by_ωB97M-V_kJ_per_mol": -17.4, "centre": "Al6", "centre's_charge": 1.58, "centre's_neighbours": [{"atoms": "Al6–N5", "group": "NH₂(Al), which leaves", "length_ang": 3.0, "bond_order": 0.1, "charge": -1.07, "hydrogen_bonds_accepted": 0}, {"atoms": "Al6–O7", "group": "OH", "length_ang": 1.774, "bond_order": 0.55, "charge": -0.91, "hydrogen_bonds_accepted": 1, "angle_from_the_leaving_atom": 76}, {"atoms": "Al6–F8", "group": "F", "length_ang": 1.728, "bond_order": 0.53, "charge": -0.68, "hydrogen_bonds_accepted": 0, "angle_from_the_leaving_atom": 179}, {"atoms": "Al6–F9", "group": "F", "length_ang": 1.709, "bond_order": 0.54, "charge": -0.67, "hydrogen_bonds_accepted": 0, "angle_from_the_leaving_atom": 76}, {"atoms": "Al6–O11", "group": "OH", "length_ang": 1.776, "bond_order": 0.55, "charge": -0.91, "hydrogen_bonds_accepted": 1, "angle_from_the_leaving_atom": 77}]}, {"point": "the products' complex", "molecules": "AlH₇O₄F₂ + AlH₈NO₄", "free_energy_at_25_C_kJ_per_mol": {"ωB97M-V": -59.4, "PBE0-D3(BJ)": -44.5, "r²SCAN-D4": -70.0, "LC-ωPBE-D3(BJ)": -53.7, "ωB97M-V in C-PCM": -68.7}, "energy_without_thermal_terms_by_ωB97M-V_kJ_per_mol": -131.0, "centre": "Al6", "centre's_charge": 1.5, "centre's_neighbours": [{"atoms": "Al6–N5", "group": "NH₃(Al), which leaves", "length_ang": 5.889, "bond_order": 0, "charge": -0.8, "hydrogen_bonds_accepted": 0}, {"atoms": "Al6–O7", "group": "OH₂", "length_ang": 1.972, "bond_order": 0.33, "charge": -0.73, "hydrogen_bonds_accepted": 0}, {"atoms": "Al6–F8", "group": "F", "length_ang": 1.779, "bond_order": 0.47, "charge": -0.7, "hydrogen_bonds_accepted": 0}, {"atoms": "Al6–F9", "group": "F", "length_ang": 1.774, "bond_order": 0.47, "charge": -0.71, "hydrogen_bonds_accepted": 0}, {"atoms": "Al6–O10", "group": "OH", "length_ang": 1.838, "bond_order": 0.46, "charge": -0.92, "hydrogen_bonds_accepted": 1}, {"atoms": "Al6–O11", "group": "OH₂", "length_ang": 1.963, "bond_order": 0.35, "charge": -0.73, "hydrogen_bonds_accepted": 0}, {"atoms": "Al6–O13", "group": "OH₂", "length_ang": 2.05, "bond_order": 0.29, "charge": -0.69, "hydrogen_bonds_accepted": 0}]}], "barrier": {"at_25_C_kJ_per_mol": {"ωB97M-V": 62.0, "PBE0-D3(BJ)": 48.9, "r²SCAN-D4": 56.9, "LC-ωPBE-D3(BJ)": 62.1, "ωB97M-V in C-PCM": 54.7}, "range_over_the_methods_kJ_per_mol": 13.2, "that_range_as_percent_of_ωB97M-V's_barrier": 21, "by_ωB97M-V_it_runs": "from the reactants' complex to saddle 1", "its_parts_by_ωB97M-V_kJ_per_mol": {"energy_in_a_vacuum": 65.5, "the_continuum": 10.5, "zero_point_energy": -12.0, "thermal_enthalpy": -0.2, "minus_T_times_entropy": -1.8}, "the_same_rise_by_the_structures'_B3LYP-D4_kJ_per_mol": 44.4}, "rates": [{"celsius": 25, "barrier_by_ωB97M-V_kJ_per_mol": 62.0, "log10_of_the_rate_per_second_in_pure_water": {"ωB97M-V": 1.9, "PBE0-D3(BJ)": 4.2, "r²SCAN-D4": 2.8, "LC-ωPBE-D3(BJ)": 1.9, "ωB97M-V in C-PCM": 3.2}}, {"celsius": 80, "barrier_by_ωB97M-V_kJ_per_mol": 62.0, "log10_of_the_rate_per_second_in_pure_water": {"ωB97M-V": 3.7, "PBE0-D3(BJ)": 5.6, "r²SCAN-D4": 4.5, "LC-ωPBE-D3(BJ)": 3.7, "ωB97M-V in C-PCM": 4.8}}, {"celsius": 160, "barrier_by_ωB97M-V_kJ_per_mol": 64.2, "log10_of_the_rate_per_second_in_pure_water": {"ωB97M-V": 5.2, "PBE0-D3(BJ)": 5.7, "r²SCAN-D4": 6.1, "LC-ωPBE-D3(BJ)": 4.7, "ωB97M-V in C-PCM": 6.3}}], "net_reaction": {"about": "That bond's reaction with the neutral reagent, between separate molecules in the continuum with no explicit water, each at 1 mol/L but for water, which is pure. The form of [OH][Al]([OH])(<-[OH2])[NH][Al](<-[OH2])([F])[F] that is used has NH₂(Al)(Al) and OH(Al) in place of the named form's NH(Al)(Al) and OH₂(Al), since none was found that is clearly lower by ωB97M-V. The form of [NH2][Al]([OH])([OH])<-[OH2] that is used has NH₃(Al) and OH(Al) in place of the named form's NH₂(Al) and OH₂(Al), since none was found that is clearly lower by ωB97M-V. Against eight measured equilibria, ωB97M-V's net reactions are 28 kJ/mol (109%) too favourable for the four in which HF replaces a borate's OH, and 6 (47%) off on average for the rest.", "smiles": "O + [OH][Al]([OH])(<-[OH2])[NH][Al](<-[OH2])([F])[F] >> [NH2][Al]([OH])([OH])<-[OH2] + [OH][Al](<-[OH2])([F])[F]", "free_energy_at_25_C_kJ_per_mol": {"ωB97M-V": -31.4, "PBE0-D3(BJ)": -23.7, "r²SCAN-D4": -28.4, "LC-ωPBE-D3(BJ)": -26.4, "CCSD(T)": -34.5, "ωB97M-V in C-PCM": -25.2}, "energy_without_thermal_terms_by_ωB97M-V_kJ_per_mol": -9.1}, "starts_in_the_search": 12842, "series": ["MF₂(H₂O)–NHM(OH)₂(H₂O), in which what changes is the element M", "AlF₂(H₂O)–NHAl(OH)₂(H₂O) with each etchant"], "structures_ang": {"the separate cluster": ["O -0.014 -1.773 -0.159", "Al 1.081 -0.529 0.663", "O 1.493 -1.250 2.181", "O 2.445 -0.096 -0.315", "N -0.180 0.907 0.766", "Al -1.293 1.266 -0.740", "O -1.619 -0.323 -1.424", "F -2.704 2.082 -0.268", "F -0.389 2.235 -1.804", "H 0.355 -2.558 -0.596", "H 2.250 -0.906 2.674", "H -0.792 0.728 1.573", "H -2.516 -0.592 -1.665", "H 0.332 1.763 1.015", "H -0.744 -1.342 -0.761", "H 2.294 0.387 -1.139"], "the reactants' complex": ["O 2.926 0.347 -0.790", "Al 2.093 -0.568 0.471", "O 1.546 0.409 1.857", "O 3.028 -1.974 0.914", "N 0.435 -0.859 -0.392", "Al -0.671 0.663 -1.095", "O -2.085 0.303 0.225", "F -1.493 2.094 -1.727", "F -1.434 -0.428 -2.298", "O -1.028 -0.166 2.639", "O 0.889 1.068 -2.242", "O 0.088 1.894 0.282", "O -3.435 -1.677 -1.069", "H 3.747 0.830 -0.627", "H 2.178 0.734 2.513", "H 2.751 -2.483 1.688", "H 0.628 1.501 1.029", "H -0.171 -1.420 0.214", "H -2.702 -0.421 -0.048", "H -1.761 0.095 1.148", "H -0.064 -0.025 2.464", "H -1.104 -1.091 2.918", "H 1.776 0.910 -1.782", "H 0.904 1.969 -2.600", "H 0.587 -1.459 -1.209", "H -0.534 2.531 0.664", "H -2.788 -1.341 -1.731", "H -4.307 -1.434 -1.415"], "saddle 1": ["O 0.229 0.277 -1.585", "Al -1.176 -0.218 -0.520", "O -0.527 -0.237 1.189", "O -2.370 1.052 -0.501", "N -1.371 -1.962 -0.913", "Al 1.392 -3.005 -0.382", "O 1.606 -1.841 -1.704", "F 2.978 -3.631 -0.104", "F 0.501 -4.395 -0.823", "O -1.934 3.218 1.043", "O 0.919 -2.302 1.179", "O 1.640 2.271 -0.641", "O 0.401 2.155 1.809", "H 0.777 1.073 -1.292", "H -0.108 0.603 1.540", "H -2.851 1.260 -1.314", "H 1.277 2.334 0.276", "H -1.931 -2.578 -0.326", "H 2.514 -1.733 -2.020", "H 0.865 -0.535 -1.693", "H -2.635 3.266 1.710", "H -2.166 2.436 0.473", "H 1.561 -2.396 1.896", "H 0.118 -1.044 1.296", "H -1.459 -2.280 -1.876", "H 1.463 3.134 -1.048", "H 0.739 2.430 2.675", "H -0.452 2.649 1.658"], "the products' complex": ["O 0.280 -1.594 -3.388", "Al 0.579 -0.949 -1.760", "O 0.313 -1.892 -0.249", "O 1.105 0.759 -1.525", "N 2.524 -1.611 -1.932", "Al -0.950 1.296 1.830", "O 0.248 -0.268 1.758", "F -2.076 2.667 1.961", "F 0.218 1.979 2.976", "O -2.052 0.313 0.735", "O -0.014 2.133 0.322", "O -1.288 -0.356 -1.567", "O -1.824 0.406 3.458", "H -0.627 -1.517 -3.712", "H 0.443 1.570 -0.408", "H 2.050 0.957 -1.555", "H 0.263 -0.913 0.967", "H 3.107 -1.401 -1.117", "H 2.572 -2.626 -2.067", "H 1.168 -0.078 1.992", "H 2.999 -1.198 -2.741", "H -2.920 0.725 0.633", "H 0.970 -2.563 -0.022", "H 0.628 2.808 0.590", "H -1.607 -0.066 -0.612", "H -1.555 0.351 -2.172", "H -1.808 0.938 4.270", "H -2.747 0.132 3.336"]}, "run_times": ["search by a learned potential (OrbMol-v2) plus a model of solvation (28 atoms): 909 s on 32 vCPUs (AMD EPYC).", "convergence of saddles, with the descents to their ends, by B3LYP-D4 in C-PCM water, in PySCF (28 atoms): 586 s on 8 vCPUs (AMD EPYC).", "relaxation of the lowest candidates by B3LYP-D4 in C-PCM water, in PySCF, 5 runs (16 to 28 atoms): 170 to 493 s each on 8 vCPUs (AMD EPYC, Intel Xeon).", "search by a learned potential (OrbMol-v2) plus a model of solvation, 10 runs (11 to 28 atoms): 48 to 657 s each on 16 vCPUs (AMD EPYC, Intel Xeon).", "vibrations by B3LYP-D4 in C-PCM water, in PySCF, 4 runs (28 atoms): 611 to 754 s each on 32 vCPUs (AMD EPYC, Intel Xeon).", "def2-TZVPD single points in PySCF, in four functionals in SMD water, and in ωB97M-V also in C-PCM and a vacuum, 5 runs (28 atoms): 510 to 918 s each on 8 vCPUs (AMD EPYC, Intel Xeon).", "vibrations by B3LYP-D4 in C-PCM water, in PySCF (16 atoms): 253 s on 16 vCPUs (Intel Xeon).", "relaxation of the lowest candidates by B3LYP-D4 in C-PCM water, in PySCF, 4 runs (3 to 12 atoms): 17 to 152 s each on 4 vCPUs (AMD EPYC).", "vibrations by B3LYP-D4 in C-PCM water, in PySCF, 4 runs (3 to 12 atoms): 7 to 235 s each on 4 vCPUs (AMD EPYC, Intel Xeon).", "search by a learned potential (OrbMol-v2) plus a model of solvation, 2 runs (3 to 8 atoms): 10 to 169 s each on 4 vCPUs (AMD EPYC).", "def2-TZVPD single points in PySCF, in four functionals in SMD water, and in ωB97M-V also in C-PCM and a vacuum, 5 runs (3 to 16 atoms): 18 to 322 s each on 4 vCPUs (AMD EPYC)."]}